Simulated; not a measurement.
{"formula": "Ca2Bi2O7", "space_group": "Imma", "property": "point defect", "of": {"defect": "O vacancy", "site": ["O", "16j", 0.2177, 0.1182, 0.5525]}, "method": {"name": "r²SCAN supercell at one k-point, searched from several starting structures in PBEsol, corrected for its size, and set against HSE06's band edges", "program": "VASP 6.6.1, with our DFT code for the band edges and the permittivity, and pydefect 0.10.1 for the correction", "known_error": "Seven anion vacancies' levels were 0.6 eV from measured ones on average; formation energies were 0.5 eV off for Schottky and Frenkel pairs, nearly all in halides, and a like calculation of neutral oxygen vacancies was 0.8 eV off."}, "notes": ["Only the nearest neighbours are listed, so longer bonds may be left out."], "caution": "Some of these results are doubtful; see the notes after them.", "values": {"stable_charges": null, "transition_levels": null, "formation_energy_with_fermi_level_at_valence_band_top_eV": null, "formation_energy_with_fermi_level_in_mid_gap_eV": null}, "structure": {"cell": {"a": 7.655, "b": 10.629, "c": 7.642}, "sites": [["Ca", "4a", 0, 0, 0], ["Ca", "4c", 0.25, 0.25, 0.25], ["Bi", "4b", 0, 0, 0.5], ["Bi", "4d", 0.25, 0.25, 0.75], ["O", "4e", 0, 0.25, 0.8531], ["O", "8h", 0, 0.0971, 0.2641], ["O", "16j", 0.2177, 0.1182, 0.5525]], "relaxed_in": "r²SCAN", "starting_structure": "a guess, made by putting other elements into another crystal's structure, and relaxing or resizing it with learned potentials"}, "ground_state": {"method": "r²SCAN", "program": "our DFT code", "energy_above_hull_meV_per_atom": 0, "magnetic_order": "none"}, "notes_on_the_results": {"notes": ["By its imaginary polar vibration the perfect crystal would distort at 0 K, and these numbers are for the undistorted form.", "Charges from +2 to 0 were calculated, in a supercell of 88 atoms whose images lie 10.8 Å apart. There, at one mean-value k-point, away from Γ, VASP relaxed ten defect structures with PBEsol, and then, with r²SCAN, the best at each charge that the defect held. A relaxation stops, often at its first step in the second functional, once it is predicted to gain under 4 meV more in the first or 8 meV in the second, and that gain is counted. One that runs out of steps may have up to 50 meV left. The size correction (after Kumagai and Oba) uses a static permittivity taken as 17 to over 200 by axis. In our DFT code's perturbation theory with r²SCAN a polar vibration is imaginary, at 75i cm⁻¹, so the crystal has no static permittivity of its own, and that vibration is taken as real and very soft. Of three sites it is on the one that is lowest at a charge of +2, by 0.18 and 1.41 eV in PBEsol. Its other charges were started only there, and on another site its levels may differ.", "The band edges are HSE06's, by our DFT code, 1.9 eV apart. Aligned by the mean electrostatic potential, HSE06's valence-band top lies 0.80 eV below r²SCAN's, and its conduction-band bottom 0.15 eV above r²SCAN's, whose gap is 0.95 eV with the supercell's settings. These values leave out spin–orbit coupling, which widens the ground state's gap by 0.04 eV. Unless it is said below, a deep level stays put while those edges move, so its depth changes by that edge's shift.", "The defect's levels aren't settled, since the perfect crystal itself gains by the distortion that the defect sets off.", "What follows is what came out all the same, and none of it is settled. Started from the distortion around one of the defect's states, the perfect supercell falls by 0.20 eV in PBEsol, and each state's energy may hold a gain of that kind. As the Fermi level rises through the gap, the defect's charge goes from +2 to +1, then 0. (+2/+1) isn't settled: at a charge of +1, the search for a trapped electron found only one that has at most a quarter of its orbital on any one atom, and whose depth this method can't give. (+1/0) isn't settled: at a charge of +1, the search for a trapped electron found only one that has at most a quarter of its orbital on any one atom, and whose depth this method can't give. It isn't known whether the defect can turn negative.", "At a charge of +2, one O atom nearby moves 1.4 Å, to lie between two empty sites, and then has 3 Bi at 2.09 to 2.31 Å and 1 Ca at 2.82 Å.", "At a charge of 0 it can rearrange, but the best such structure that was found misses being stable by 0.43 eV where it comes nearest: its 2 nearest Bi (at first 2.07 to 2.13 Å away) move by up to 0.3 Å inwards.", "Formation energy, not settled: −1.25 eV with the Fermi level in mid-gap (−3.14 eV at the valence-band top and 0.64 eV or less at the conduction-band bottom), with a chemical potential, counted from the element at 0 K, of −0.31 eV for O, in equilibrium with solid CaBiO₃ from OQMD. By these energies the crystal can't form from O₂ at 1000 K and 1 bar (−1.10 eV for O), so the growth that needs the least of that gas is taken, whether or not it is the best. Where the energy is below zero, the defect would form until it had moved the Fermi level.", "These further numbers aren't settled. At a charge of +1 the search for a trapped electron found one that is bound by 0.11 eV, but only 20% of it lies on its leading atom. The distortion that traps the electron costs 0.67 eV, so that its light would peak at 1.11 eV.", "The remaining notes are on the crystal's structure and ground state.", "At its size, the gap in r²SCAN is typically 20 to 40% too narrow, by our tests, and can be under half the real one."]}, "run_times": {"this_property": ["Our DFT code, HSE06 single point with band energies (22 atoms, 48 k-points, bands at 1 k-point): 17 min on 16 vCPUs (AMD EPYC).", "Our DFT code, r²SCAN single point with band energies (22 atoms, 4×4×4 k-mesh, bands at 4 k-points): 13 s on 4 vCPUs (AMD EPYC).", "Our DFT code, r²SCAN DFPT Γ-point phonons, permittivity and Born charges with their ground state (22 atoms, 4×4×4 k-mesh, further k-points of its own for the field's response): 3.3 min on 16 vCPUs (AMD EPYC).", "pydefect, finite-size charge corrections, 11 runs: 3 to 7 s each on 4 vCPUs (AMD EPYC), summing to 51 s.", "Its runs, timed or not, include those on the perfect crystal, and any on an element, but not those behind its hull of competing phases."]}}